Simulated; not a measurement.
{"formula": "V5Cr4Ni", "space_group": "P4/mmm", "property": "electric field gradients and quadrupole couplings", "method": {"name": "r²SCAN", "program": "our DFT code", "known_error": "In our tests on 74 crystals, none a known magnet or with a U, 83 quadrupole couplings lay typically 10% from the measured ones, but small ones can be far off, and in four salts with nearly degenerate d orbitals Fe's Mössbauer splittings were mostly 1.6 to 3 times too large."}, "notes": ["The gradients are for atoms at rest. Vzz is the tensor's principal value of largest size. A coupling is the size of eQVzz/h, for the isotope's tabulated quadrupole moment Q (Stone, IAEA, INDC(NDS)-0833, 2021). A site's number counts its element's sites in the structure's order.", "The gradient at Ni is less sure than the known error says. In our repeats of gradients over 0.3 × 10²¹ V/m² that passed our other checks, our DFT code's and VASP's sizes differed by over a quarter at 17 of 48 sites of Ni and 12 of 44 of Ir, against 4% of all others.", "The gradients are those of the magnetic state, whose order, uneven filling of the orbitals or slight distortion can give a site a gradient or an asymmetry that the structure's symmetry forbids. Where it makes a site's atoms differ, the largest is given. An NQR line leaves out the hyperfine field of that order, which would split it.", "The remaining notes are on the crystal's structure and ground state.", "r²SCAN puts the magnetic metals Cr, Fe and Co too low in energy beside many of their compounds, so one that has been made can seem unstable, most of all where that element is among its competing phases.", "r²SCAN can give a metal moments that are too large, or that the real one lacks, and can choose the wrong order."], "caution": "Some of these results are doubtful; see the notes after them.", "values": {"sites": {"V1": {"Vzz_1e21_V_per_m2": 0.1, "asymmetry": 0.0, "Vzz_axis": "along c", "isotope": "51V", "quadrupole_coupling_size_MHz": 0.125, "highest_NQR_line_MHz": 0.027}, "V2": {"Vzz_1e21_V_per_m2": -0.01}, "V3": {"Vzz_1e21_V_per_m2": 1.25, "asymmetry": 0.0, "Vzz_axis": "along c", "isotope": "51V", "quadrupole_coupling_size_MHz": 1.58, "highest_NQR_line_MHz": 0.338}, "Cr1": {"Vzz_1e21_V_per_m2": 0.06, "asymmetry": 0.0, "isotope": "53Cr", "quadrupole_coupling_size_MHz": 0.2, "highest_NQR_line_MHz": 0.1}, "Cr2": {"Vzz_1e21_V_per_m2": 0.7, "asymmetry": 0.0, "isotope": "53Cr", "quadrupole_coupling_size_MHz": 2.56, "highest_NQR_line_MHz": 1.28}, "Ni": {"Vzz_1e21_V_per_m2": -1.53, "asymmetry": 0.0, "isotope": "61Ni", "quadrupole_coupling_size_MHz": 6.01, "highest_NQR_line_MHz": 3.0}}}, "structure": {"cell": {"a": 2.948, "c": 14.497}, "sites": [["V", "1a", 0, 0, 0], ["V", "2g", 0, 0, 0.2026], ["V", "2g", 0, 0, 0.4006], ["Cr", "2h", 0.5, 0.5, 0.1013], ["Cr", "2h", 0.5, 0.5, 0.3043], ["Ni", "1d", 0.5, 0.5, 0.5]], "relaxed_in": "r²SCAN", "starting_structure": "a calculated one from the Alexandria database"}, "ground_state": {"method": "r²SCAN", "program": "our DFT code", "energy_above_hull_meV_per_atom": 55, "magnetic_order": "ferrimagnetic"}, "notes_on_the_results": {"notes": ["At V1, a coarser mesh of k-points changes the gradient by 18%.", "By Löwdin's projections, V1's d orbitals hold 3.93 electrons, and dxy + dx²−y² − (dxz + dyz)/2 − dz² is +0.02, with z along the axis of Vzz; V2's d orbitals hold 3.93 electrons, and dxy + dx²−y² − (dxz + dyz)/2 − dz² is +0.01, with z along the axis of Vzz; V3's d orbitals hold 3.95 electrons, and dxy + dx²−y² − (dxz + dyz)/2 − dz² is 0.00, with z along the axis of Vzz. These counts move charge from anions to cations, so they compare only between sites with like neighbours, and to about 0.03 electron. A positive imbalance makes Vzz more positive, but uneven p orbitals, which aren't counted, often outweigh it.", "At Cr1, Cr2 and Ni, a coarser mesh of k-points may change the gradient by up to a quarter, or by 0.04 × 10²¹ V/m² where it is small.", "At V2 the asymmetry comes out as 0.00, with Vzz along c, and 51V's coupling and highest NQR line as 0.016 and 0.003 MHz. Only Vzz is given as a value, and it shows only that the gradient is near zero, since in a metal so small a one may be mostly the k-mesh's noise."]}, "run_times": {"this_property": ["Our DFT code, r²SCAN single point with electric field gradients, 2 runs (10 atoms, spin-polarised): 64 s (1,350 k-points) and 2.3 min (3,136 k-points) on 16 vCPUs (AMD EPYC).", "Our DFT code, r²SCAN single point (10 atoms, 676 k-points, spin-polarised): 1.9 min on 4 vCPUs (AMD EPYC).", "Together these used 62 vCPU-minutes."]}}